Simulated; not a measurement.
{"material": "BaZrO₃/BiLu₀.₂₅Y₀.₇₅O₃ on BaZrO₃(001)", "family": "junctions of perovskite oxides", "design": {"substrate": "BaZrO3", "face": "001", "first": "BaZrO3", "second": "BiLu0.25Y0.75O3"}, "junction": "BaZrO₃/BiLu₀.₂₅Y₀.₇₅O₃ on BaZrO₃(001)", "structure": "perovskite", "substrate": "BaZrO₃", "face": "(001)", "method": {"program": "dft", "version": "0.2.0 for most permittivities and relaxations of superlattices", "settings": "PAW at 520 eV. Each layer is relaxed in r²SCAN as a strained bulk crystal. Its band edges are those of a dielectric-dependent hybrid, which is PBE0 with its share of exact exchange set once to the inverse of the layer's electronic permittivity in r²SCAN. r²SCAN adds the shifts from a finer k-mesh and from spin–orbit coupling. The potentials at the atoms of an r²SCAN superlattice line up the two layers, whose middles are held while the interfaces relax, and the barriers are the mean of its two interfaces'."}, "check_against_measurements": {"summary": "The barrier for holes was compared with five measured junctions (Schafranek et al., 2011; Treske et al., 2015; Baniecki et al., 2017; Kim et al., 2019; Hoffmann et al., 2026), which are too few for a verdict. Two of the five are photoemission values that their authors think 0.3 and 0.4 eV too small, and two more junctions were left out since laboratories disagree. Its mean error was 0.58 eV in a value, more than the measured values' mean size of 0.34 eV, and 0.43 eV in a change between two junctions, which beats predicting no change (0.73 eV) only through one of the five. Two barriers calculated as 1.1 eV were measured as 0.16 and 0.30 eV, and one calculated as −0.54 eV as 0.15 eV. HSE06, which hadn't been chosen beforehand, did better on the same five, with 0.37 eV in a value and 0.16 eV in a change. The barrier for electrons did worse than predicting no change, with a mean error of 1.2 eV on six junctions, whose values were derived from valence offsets and gaps, or from tunnelling fits that their authors call underestimates (Kim et al., 2017 and 2019; Cho et al., 2021). Alloys and the gaps are unchecked.", "properties": {"barrier for holes": {"bar": "missed, with too few cases, an error in a change of 0.43 eV, against a bar of 0.35 and 0.73 for predicting no change, and an error in a value of 0.58 eV, against a bar of 0.17", "least_change_taken_as_resolved": "0.75 eV"}}, "failed": {"barrier for electrons": "an error in a change of 0.83 eV, against a bar of 0.13 and 0.27 for predicting no change"}}, "warnings": "An alloy is one small ordered cell, the interfaces are undoped, and the atoms don't vibrate. Whether a layer could be grown, or would relax its strain, separate or take another structure, is untested. Each bulk layer keeps a centre of inversion, so a ferroelectric is calculated unpolarised. The superlattice's free planes can polarise. In five junctions with a titanate, barring their moves in the plane changed the r²SCAN line-up by up to 0.05 eV. Relaxed in the DFT code's r²SCAN, eleven alloys' lattice constants lay from 0.1% below to 0.8% above the interpolated ones, so an alloy's strains can be out by that much. Two B cations in equal amounts are in rock-salt order, whose gap may be far from a random alloy's. The layers share an AO plane at one interface and a BO₂ plane at the other, and the barriers are the mean of the two. Those planes leave no charge even where the cations' valences differ, so any electron gas is left out.", "definitions": "The barrier for electrons is the second layer's conduction edge less the first's, and that for holes is the first's valence edge less the second's. Of the four methods, the last is the result, and the only one that the check against measurements speaks of. The substrate only sets the lattice in the plane. Strain is positive under tension, against a lattice that in an alloy is interpolated linearly between calculated ones.", "barriers_from_the_first_layer_into_the_second_eV": {"r²SCAN": {"electrons": 0.221, "holes": -0.753}, "HSE06": {"electrons": 0.14, "holes": -1.037}, "dielectric-dependent hybrid": {"electrons": 0.05, "holes": -1.162}, "that hybrid with spin–orbit coupling": {"electrons": -0.419, "holes": -1.131}}, "calculated_alignment": "straddling (type I)", "layers": [{"material": "BaZrO₃", "is_an_ordered_model_of_an_alloy": false, "strains_along_the_cell_vectors_in_the_plane_percent": [0.0, 0.0], "principal_strains_in_the_plane_percent": [0.0, 0.0], "strain_along_the_growth_percent": 0.01, "mean_bonds_A": {"Zr–O": 2.103}, "mean_B_O_B_angles_degrees": {"in the plane": 179.7, "across the plane": 179.6}, "electronic_permittivity_r2scan": 4.48, "share_of_exact_exchange": 0.223, "orbitals_of_the_edges_r2scan": {"valence": {"O 2p": 1.0}, "conduction": {"Zr 4d": 1.0}}, "gap_eV": {"r²SCAN": 3.732, "HSE06": 4.691, "dielectric-dependent hybrid": 5.195, "that hybrid with spin–orbit coupling": 5.163}, "structure_before_relaxing_A": {"symbols": ["O", "O", "O", "O", "O", "O", "O", "O", "O", "O", "O", "O", "Zr", "Zr", "Zr", "Zr", "Ba", "Ba", "Ba", "Ba"], "cell": [[5.947, 0.0, 0.0], [0.0, 5.947, 0.0], [0.0, 0.0, 8.41]], "positions": [[1.338075, 1.635425, -0.210258], [4.311575, 1.338075, 0.210258], [1.635425, 4.608925, -0.210258], [4.608925, 4.311575, 0.210258], [0.297338, 0.0, 2.1025], [2.676162, 2.9735, 2.1025], [1.338075, 1.635425, 4.415258], [4.311575, 1.338075, 3.994742], [1.635425, 4.608925, 4.415258], [4.608925, 4.311575, 3.994742], [-0.297338, 0.0, 6.3075], [3.270838, 2.9735, 6.3075], [0.0, 0.0, 0.0], [2.9735, 2.9735, 0.0], [0.0, 0.0, 4.205], [2.9735, 2.9735, 4.205], [2.9735, 0.0, 2.1025], [0.0, 2.9735, 2.1025], [2.9735, 0.0, 6.3075], [0.0, 2.9735, 6.3075]]}, "structure_after_relaxing_A": {"symbols": ["O", "O", "O", "O", "O", "O", "O", "O", "O", "O", "O", "O", "Zr", "Zr", "Zr", "Zr", "Ba", "Ba", "Ba", "Ba"], "cell": [[5.947, 0.0, 0.0], [0.0, 5.947, 0.0], [0.0, 0.0, 8.410526]], "positions": [[1.486929, 1.486549, 8.405404], [4.460429, 1.486951, 0.005122], [1.486571, 4.460049, 8.405404], [4.460071, 4.460451, 0.005122], [0.007461, -0.000198, 2.102632], [2.966039, 2.973302, 2.102632], [1.486929, 1.486549, 4.210385], [4.460429, 1.486951, 4.200141], [1.486571, 4.460049, 4.210385], [4.460071, 4.460451, 4.200141], [5.939539, 0.000198, 6.307895], [2.980961, 2.973698, 6.307895], [-0.0, -0.0, 0.0], [2.9735, 2.9735, 0.0], [-0.0, -0.0, 4.205263], [2.9735, 2.9735, 4.205263], [2.973296, -0.000427, 2.102632], [0.000204, 2.973073, 2.102632], [2.973704, 0.000427, 6.307895], [-0.000204, 2.973927, 6.307895]]}}, {"material": "BiLu₀.₂₅Y₀.₇₅O₃", "is_an_ordered_model_of_an_alloy": true, "strains_along_the_cell_vectors_in_the_plane_percent": [-0.03, -0.03], "principal_strains_in_the_plane_percent": [-0.03, -0.03], "strain_along_the_growth_percent": -0.48, "mean_bonds_A": {"Lu–O": 2.243, "Y–O": 2.28}, "mean_B_O_B_angles_degrees": {"in the plane": 136.3, "across the plane": 133.0}, "electronic_permittivity_r2scan": 5.28, "share_of_exact_exchange": 0.189, "orbitals_of_the_edges_r2scan": {"valence": {"O 2p": 0.781, "Lu 4f": 0.007, "Bi 6s": 0.188, "Bi 6p": 0.02}, "conduction": {"O 2s": 0.145, "O 2p": 0.148, "Lu 6s": 0.008, "Lu 5d": 0.033, "Y 4s": 0.006, "Y 5s": 0.027, "Y 4d": 0.11, "Bi 6p": 0.522}}, "gap_eV": {"r²SCAN": 3.2, "HSE06": 3.795, "dielectric-dependent hybrid": 4.083, "that hybrid with spin–orbit coupling": 3.613}, "structure_before_relaxing_A": {"symbols": ["O", "O", "O", "O", "O", "O", "O", "O", "O", "O", "O", "O", "Lu", "Y", "Y", "Y", "Bi", "Bi", "Bi", "Bi"], "cell": [[5.947, 0.0, 0.0], [0.0, 5.947, 0.0], [0.0, 0.0, 8.415698]], "positions": [[1.338075, 1.635425, -0.210371], [4.311575, 1.338075, 0.210371], [1.635425, 4.608925, -0.210371], [4.608925, 4.311575, 0.210371], [0.29738, 0.0, 2.103924], [2.67612, 2.9735, 2.103924], [1.338075, 1.635425, 4.41822], [4.311575, 1.338075, 3.997477], [1.635425, 4.608925, 4.41822], [4.608925, 4.311575, 3.997477], [-0.29738, 0.0, 6.311773], [3.27088, 2.9735, 6.311773], [0.0, 0.0, 0.0], [2.9735, 2.9735, 0.0], [0.0, 0.0, 4.207849], [2.9735, 2.9735, 4.207849], [2.9735, 0.0, 2.103924], [0.0, 2.9735, 2.103924], [2.9735, 0.0, 6.311773], [0.0, 2.9735, 6.311773]]}, "structure_after_relaxing_A": {"symbols": ["O", "O", "O", "O", "O", "O", "O", "O", "O", "O", "O", "O", "Lu", "Y", "Y", "Y", "Bi", "Bi", "Bi", "Bi"], "cell": [[5.947, 0.0, 0.0], [-0.0, 5.947, 0.0], [-0.007659, -0.010978, 8.373844]], "positions": [[0.998382, 1.881065, 7.831628], [4.025902, 1.058144, 0.556599], [1.913439, 4.877878, 7.817246], [4.940959, 4.054957, 0.542217], [0.86262, 0.261441, 2.066822], [2.094684, 3.235027, 2.0902], [1.017875, 1.905714, 4.768025], [3.983567, 1.048762, 3.614989], [1.955774, 4.88726, 4.758855], [4.921466, 4.030308, 3.60582], [5.076721, -0.272419, 6.307022], [3.844657, 2.700995, 6.283644], [-0.0, -0.0, -0.0], [2.9735, 2.9735, -0.0], [-0.00383, -0.005489, 4.186922], [2.96967, 2.968011, 4.186922], [3.023891, -0.190469, 2.077865], [-0.054169, 2.780597, 2.070103], [2.91545, 0.179491, 6.295979], [0.04651, 3.155425, 6.303741]]}}], "superlattice": {"thicknesses_A": {"BaZrO₃": 23.1, "BiLu₀.₂₅Y₀.₇₅O₃": 27.2}, "atoms_held": [1, 3, 6, 8, 11, 14, 17, 20, 23, 26, 29, 31, 34, 36, 39, 42, 45, 48, 51, 53, 56, 59, 63, 66, 70, 73, 76, 79, 82, 85, 89, 92, 95, 98, 102, 105, 108, 111, 115, 118], "structure_before_relaxing_A": {"symbols": ["O", "O", "O", "O", "O", "O", "O", "O", "O", "O", "O", "O", "O", "O", "O", "O", "O", "O", "O", "O", "O", "O", "O", "O", "O", "O", "O", "O", "O", "O", "O", "O", "O", "Zr", "Zr", "Zr", "Zr", "Zr", "Zr", "Zr", "Zr", "Zr", "Zr", "Zr", "Ba", "Ba", "Ba", "Ba", "Ba", "Ba", "Ba", "Ba", "Ba", "Ba", "Ba", "O", "O", "O", "O", "O", "O", "O", "O", "O", "O", "O", "O", "O", "O", "O", "O", "O", "O", "O", "O", "O", "O", "O", "O", "O", "O", "O", "O", "O", "O", "O", "O", "O", "O", "O", "O", "O", "O", "O", "Lu", "Lu", "Lu", "Y", "Y", "Y", "Y", "Y", "Y", "Y", "Y", "Y", "Y", "Bi", "Bi", "Bi", "Bi", "Bi", "Bi", "Bi", "Bi", "Bi", "Bi", "Bi", "Bi", "Bi"], "cell": [[5.947, 0.0, 0.0], [0.0, 5.947, 0.0], [-0.024892, -0.035678, 50.34394]], "positions": [[1.462037, 1.450871, 50.338817], [1.486929, 1.486549, 8.405404], [1.486929, 1.486549, 16.81593], [4.460429, 1.486951, 8.415648], [4.460429, 1.486951, 16.826174], [1.461679, 4.424371, 50.338817], [1.486571, 4.460049, 8.405404], [1.486571, 4.460049, 16.81593], [4.460071, 4.460451, 8.415648], [4.460071, 4.460451, 16.826174], [0.007461, -0.000198, 2.102632], [0.007461, -0.000198, 10.513158], [0.007461, -0.000198, 18.923684], [2.966039, 2.973302, 2.102632], [2.966039, 2.973302, 10.513158], [2.966039, 2.973302, 18.923684], [1.486929, 1.486549, 4.210385], [1.486929, 1.486549, 12.620911], [1.486929, 1.486549, 21.031437], [4.460429, 1.486951, 4.200141], [4.460429, 1.486951, 12.610667], [4.460429, 1.486951, 21.021193], [1.486571, 4.460049, 4.210385], [1.486571, 4.460049, 12.620911], [1.486571, 4.460049, 21.031437], [4.460071, 4.460451, 4.200141], [4.460071, 4.460451, 12.610667], [4.460071, 4.460451, 21.021193], [5.939539, 0.000198, 6.307895], [5.939539, 0.000198, 14.718421], [2.980961, 2.973698, 6.307895], [2.980961, 2.973698, 14.718421], [2.980961, 2.973698, 23.128947], [-0.0, -0.0, -0.0], [-0.0, -0.0, 8.410526], [-0.0, -0.0, 16.821052], [2.9735, 2.9735, 8.410526], [2.9735, 2.9735, 16.821052], [-0.0, -0.0, 4.205263], [-0.0, -0.0, 12.615789], [-0.0, -0.0, 21.026315], [2.9735, 2.9735, 4.205263], [2.9735, 2.9735, 12.615789], [2.9735, 2.9735, 21.026315], [2.973296, -0.000427, 2.102632], [2.973296, -0.000427, 10.513158], [2.973296, -0.000427, 18.923684], [0.000204, 2.973073, 2.102632], [0.000204, 2.973073, 10.513158], [0.000204, 2.973073, 18.923684], [2.973704, 0.000427, 6.307895], [2.973704, 0.000427, 14.718421], [-0.000204, 2.973927, 6.307895], [-0.000204, 2.973927, 14.718421], [-0.000204, 2.973927, 23.128947], [1.004126, 1.889299, 24.680191], [0.996467, 1.878321, 33.054035], [0.988808, 1.867343, 41.427879], [4.023987, 1.055399, 25.779006], [4.016328, 1.044421, 34.15285], [4.008669, 1.033444, 42.526694], [4.025902, 1.058144, 0.556599], [1.919183, 4.886112, 24.665809], [1.911524, 4.875134, 33.039653], [1.903865, 4.864156, 41.413497], [4.939044, 4.052213, 25.764624], [4.931385, 4.041235, 34.138468], [4.923726, 4.030256, 42.512312], [4.940959, 4.054957, 0.542217], [0.860705, 0.258696, 27.289229], [0.853046, 0.247718, 35.663073], [0.845387, 0.23674, 44.036917], [2.092769, 3.232282, 27.312607], [2.08511, 3.221305, 35.686451], [2.077451, 3.210327, 44.060295], [1.01596, 1.902969, 29.990432], [1.008301, 1.891992, 38.364276], [1.000642, 1.881014, 46.73812], [3.981652, 1.046018, 28.837396], [3.973993, 1.035039, 37.21124], [3.966334, 1.024062, 45.585084], [1.953859, 4.884516, 29.981262], [1.9462, 4.873538, 38.355106], [1.938541, 4.86256, 46.72895], [4.919551, 4.027563, 28.828227], [4.911892, 4.016585, 37.202071], [4.904233, 4.005608, 45.575915], [5.082465, 5.682814, 23.155585], [5.074806, 5.671836, 31.529429], [5.067147, 5.660859, 39.903273], [5.059488, 5.649881, 48.277117], [3.842742, 2.698251, 31.506051], [3.835083, 2.687272, 39.879895], [3.827424, 2.676294, 48.253739], [-0.001915, -0.002745, 25.222407], [-0.009574, -0.013723, 33.596251], [-0.017233, -0.024701, 41.970095], [2.971585, 2.970756, 25.222407], [2.963926, 2.959778, 33.596251], [2.956267, 2.9488, 41.970095], [2.9735, 2.9735, -0.0], [-0.005745, -0.008234, 29.409329], [-0.013404, -0.019212, 37.783173], [-0.021063, -0.03019, 46.157017], [2.967755, 2.965267, 29.409329], [2.960096, 2.954289, 37.783173], [2.952437, 2.94331, 46.157017], [3.021976, 5.753787, 27.300272], [3.014317, 5.742808, 35.674116], [3.006658, 5.73183, 44.04796], [5.890916, 2.777853, 27.29251], [5.883257, 2.766875, 35.666354], [5.875598, 2.755897, 44.040198], [2.921194, 0.187724, 23.144542], [2.913535, 0.176746, 31.518386], [2.905876, 0.165768, 39.89223], [2.898217, 0.15479, 48.266074], [0.044595, 3.15268, 31.526148], [0.036936, 3.141702, 39.899992], [0.029277, 3.130725, 48.273836]]}, "structure_after_relaxing_A": {"symbols": ["O", "O", "O", "O", "O", "O", "O", "O", "O", "O", "O", "O", "O", "O", "O", "O", "O", "O", "O", "O", "O", "O", "O", "O", "O", "O", "O", "O", "O", "O", "O", "O", "O", "Zr", "Zr", "Zr", "Zr", "Zr", "Zr", "Zr", "Zr", "Zr", "Zr", "Zr", "Ba", "Ba", "Ba", "Ba", "Ba", "Ba", "Ba", "Ba", "Ba", "Ba", "Ba", "O", "O", "O", "O", "O", "O", "O", "O", "O", "O", "O", "O", "O", "O", "O", "O", "O", "O", "O", "O", "O", "O", "O", "O", "O", "O", "O", "O", "O", "O", "O", "O", "O", "O", "O", "O", "O", "O", "O", "Lu", "Lu", "Lu", "Y", "Y", "Y", "Y", "Y", "Y", "Y", "Y", "Y", "Y", "Bi", "Bi", "Bi", "Bi", "Bi", "Bi", "Bi", "Bi", "Bi", "Bi", "Bi", "Bi", "Bi"], "cell": [[5.947, 0.0, 0.0], [0.0, 5.947, 0.0], [-0.024892, -0.035678, 50.34394]], "positions": [[1.006139, 1.787809, 49.882077], [1.486929, 1.486549, 8.405404], [1.488659, 1.478041, 16.777157], [4.460429, 1.486951, 8.415648], [4.463184, 1.490113, 16.858182], [1.792047, 4.899674, 49.885303], [1.486571, 4.460049, 8.405404], [1.476067, 4.45057, 16.758105], [4.460071, 4.460451, 8.415648], [4.449944, 4.464664, 16.844337], [0.2284, 0.02716, 2.062303], [0.007461, -0.000198, 10.513158], [0.09751, -0.036769, 18.916217], [2.74291, 3.014149, 2.143599], [2.966039, 2.973302, 10.513158], [2.854084, 2.980378, 18.911656], [1.519126, 1.428078, 4.312856], [1.486929, 1.486549, 12.620911], [1.421703, 1.525385, 21.068646], [4.47871, 1.484497, 4.129739], [4.460429, 1.486951, 12.610667], [4.439775, 1.464427, 20.811988], [1.441873, 4.412048, 4.325615], [1.486571, 4.460049, 12.620911], [1.472594, 4.455482, 21.121504], [4.441778, 4.465378, 4.134111], [4.460071, 4.460451, 12.610667], [4.476288, 4.417159, 20.889562], [5.878487, 0.000892, 6.30462], [5.939539, 0.000198, 14.718421], [3.033801, 2.970155, 6.316144], [2.980961, 2.973698, 14.718421], [3.235815, 2.636308, 23.086105], [-0.112333, 0.020908, -0.032224], [0.0, 0.0, 8.410526], [0.006259, -0.004157, 16.813483], [2.9735, 2.9735, 8.410526], [2.962475, 2.973788, 16.812932], [0.012604, -0.022723, 4.212265], [0.0, 0.0, 12.615789], [0.005208, 0.022698, 20.988535], [2.955061, 2.952797, 4.206148], [2.9735, 2.9735, 12.615789], [2.985997, 3.000245, 20.985257], [2.956978, -0.049796, 2.197961], [2.973296, -0.000427, 10.513158], [2.976829, 0.006658, 18.933534], [-0.004384, 2.915015, 2.188879], [0.000204, 2.973073, 10.513158], [-0.003291, 2.974166, 18.903613], [2.979, -0.010735, 6.326079], [2.973704, 0.000427, 14.718421], [-0.008239, 2.96243, 6.325649], [-0.000204, 2.973927, 14.718421], [0.043265, 3.072306, 23.014901], [1.020979, 1.977385, 25.112917], [0.996467, 1.878321, 33.054035], [0.992915, 1.867905, 41.419524], [3.999731, 1.00426, 25.351917], [4.016328, 1.044421, 34.15285], [4.011958, 1.03861, 42.516073], [4.172041, 1.124456, 0.252634], [1.989435, 4.962179, 24.701229], [1.911524, 4.875134, 33.039653], [1.901285, 4.863124, 41.403968], [4.959988, 4.090783, 25.704222], [4.931385, 4.041235, 34.138468], [4.923268, 4.037641, 42.506312], [4.896568, 4.16851, 0.198816], [0.90601, 0.228829, 27.363608], [0.853046, 0.247718, 35.663073], [0.870497, 0.250838, 44.026965], [2.113486, 3.401645, 27.374173], [2.08511, 3.221305, 35.686451], [2.064944, 3.222606, 44.046312], [1.028038, 1.921958, 30.008619], [1.008301, 1.891992, 38.364276], [1.062953, 1.859432, 46.802223], [4.005295, 1.101437, 28.742011], [3.973993, 1.035039, 37.21124], [3.990806, 1.043944, 45.564659], [1.967588, 4.907177, 29.990369], [1.9462, 4.873538, 38.355106], [1.950191, 4.871701, 46.767431], [4.841772, 4.1196, 28.741218], [4.911892, 4.016585, 37.202071], [4.927486, 4.019912, 45.570741], [5.48135, 5.968156, 23.117232], [5.065117, 5.685881, 31.532458], [5.067147, 5.660859, 39.903273], [5.13179, 5.700549, 48.255472], [3.866822, 2.705933, 31.51265], [3.835083, 2.687272, 39.879895], [3.823111, 2.67246, 48.180037], [0.169981, 0.013196, 25.265913], [-0.009574, -0.013723, 33.596251], [-0.007156, -0.019732, 41.968064], [2.926347, 3.047997, 25.270795], [2.963926, 2.959778, 33.596251], [2.951801, 2.954052, 41.966256], [3.025537, 3.014714, -0.059126], [-0.016936, 0.009934, 29.412151], [-0.013404, -0.019212, 37.783173], [0.013982, -0.012945, 46.148242], [3.006006, 2.984093, 29.433142], [2.960096, 2.954289, 37.783173], [2.944534, 2.961871, 46.134044], [3.043268, 5.717479, 27.278578], [3.014317, 5.742808, 35.674116], [3.031097, 5.7463, 44.046185], [5.959948, 2.809556, 27.191072], [5.883257, 2.766875, 35.666354], [5.865476, 2.767415, 44.032459], [3.281635, 0.356385, 23.310432], [2.904075, 0.184961, 31.531904], [2.905876, 0.165768, 39.89223], [2.897594, 0.19072, 48.307689], [0.068422, 3.160685, 31.534225], [0.036936, 3.141702, 39.899992], [0.008373, 3.129958, 48.328584]]}}, "run_times": ["r²SCAN relaxation of a strained layer in the DFT code, 4 runs (20 atoms): 74 to 320 s each on 16 vCPUs (AMD EPYC, Intel Xeon).", "r²SCAN bands and permittivity of a strained layer in the DFT code, 2 runs (20 atoms): 113 to 460 s each on 16 vCPUs (AMD EPYC, Intel Xeon).", "r²SCAN, HSE06, dielectric-dependent hybrid and spin–orbit levels of a strained layer in the DFT code, 2 runs (20 atoms): 157 to 270 s each on 16 vCPUs (AMD EPYC, Intel Xeon).", "r²SCAN relaxation of the superlattice (120 atoms): 397 s on 16 vCPUs (Intel Xeon)."]}